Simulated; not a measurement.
{"formula": "Sc3Rh4Ge", "space_group": "P4/mmm", "property": "orbital make-up of the electronic states", "method": {"name": "r²SCAN, with Löwdin's projections of the states", "program": "our DFT code", "known_error": "In our tests on 61 crystals, our DFT code and VASP agreed within 0.05 eV on a centre and 1 point on a share nine times in ten, but another choice of orbitals often changes a share by 10 to 60% of itself, and typically moves a centre by 0.1 eV, or by 0.3 for an early metal's d and 0.7 for a metal's p."}, "notes": ["Our DFT code projects the states on free atoms' orbitals, made orthogonal by Löwdin's method, and our own script averages over energy, so counts and shares are approximate.", "A shell's centre is the mean energy of the middle 80% of its filled states, over all its element's atoms, and its marks are the means around their 10% and 90% points. Its count includes its share of the bonds, so a formally empty shell has one too.", "Energies are from the Fermi level, and states are counted down to −12 eV, or −17 for Sc 3d, Ge 4s and Ge 4p. A shell may have gaps between its marks, so its centre is a mean and needn't be a level. Weight in a distant band can pull a mark far out, and the centre too.", "Densities of states are of both spins, and are converged to about 5%, except beside narrow peaks and in dips. Those at the Fermi level are averaged over about 0.1 eV, so beside a steep edge they take in its tail.", "The rest of the states lies in shells that aren't named, such as most elements' outer s, or in no orbital, as between the atoms. Most metals' empty p shells aren't projected on, so their neighbours' counts and shares take in part of that weight.", "The d shell of Sc is wide enough to take in part of the neighbours' states, so its weight in the filled states and at the Fermi level can be too high."], "values": {"filled_shells": {"Sc 3d": {"electrons_per_atom": 1.8, "centre_eV": -2.98, "lower_mark_eV": -4.8, "upper_mark_eV": -0.9}, "Rh 4d": {"electrons_per_atom": 8.4, "centre_eV": -3.07, "lower_mark_eV": -4.6, "upper_mark_eV": -1.7}, "Ge 4s": {"electrons_per_atom": 1.4, "centre_eV": -9.81, "lower_mark_eV": -10.4, "upper_mark_eV": -4.7}, "Ge 4p": {"electrons_per_atom": 2.9, "centre_eV": -4.24, "lower_mark_eV": -5.8, "upper_mark_eV": -1.0}}, "states_at_the_fermi_level_per_eV_per_atom": 0.43, "mean_states_per_eV_per_atom_in_ranges_from_the_fermi_level": {"−1.5 to 0 eV": 0.33, "−0.3 to 0 eV": 0.38, "0 to 0.3 eV": 0.39, "0 to 1.5 eV": 0.73}, "shares_at_the_fermi_level_percent": {"Rh 4d": 58, "Sc 3d": 19, "Ge 4p": 12, "Ge 4s": 1, "the rest": 9}, "states_at_the_fermi_level_per_eV_per_atom_of_its_element": {"Sc 3d": 0.22, "Rh 4d": 0.5, "Ge 4s": 0.043, "Ge 4p": 0.42}}, "structure": {"cell": {"a": 4.467, "c": 6.286}, "sites": [["Sc", "1a", 0, 0, 0], ["Sc", "1b", 0, 0, 0.5], ["Sc", "1c", 0.5, 0.5, 0], ["Rh", "4i", 0, 0.5, 0.2551], ["Ge", "1d", 0.5, 0.5, 0.5]], "relaxed_in": "r²SCAN", "starting_structure": "a calculated one from the Alexandria database"}, "ground_state": {"method": "r²SCAN", "program": "our DFT code", "energy_above_hull_meV_per_atom": 39, "magnetic_order": "none"}, "notes_on_the_results": {"notes": ["Within 1.5 eV of the Fermi level the density of states, per eV and atom and averaged over about 0.1 eV, is highest (1.13) at the upper end of that range. Within 1.5 eV of the Fermi level it is lowest (0.21) at −0.30 eV."]}, "run_times": {"this_property": ["Our DFT code, r²SCAN single point with density of states (8 atoms, 384 k-points, 2,475-point k-mesh for the density of states): 14 s on 16 vCPUs (AMD EPYC)."]}}